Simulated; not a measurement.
{"formula": "La4Ni3O10", "space_group": "I4/mmm", "property": "surface energy and work function", "of": {"face": "(1 0 3)", "terminations": ["O, with NiO at 0.28 Å beneath it as cut", "NiO, with O at 0.24 Å beneath it as cut"]}, "method": {"name": "r²SCAN on a slab", "program": "dft", "known_error": "In our r²SCAN tests on four faces of Fe and Ni, work functions were 0.25 to 1.0 eV too low, and Fe's mean surface energy matched measurement; other magnets' are untested."}, "notes": ["The slab was started in the crystal's magnetic order, and no other was tried at the face.", "The surface stress is rough: in our test on one face of a metal, it went from 0.8 to 1.9 N/m with the mesh and the thickness.", "The moments are sizes, for each element's outermost atoms, however deep those lie. Each is within a sphere whose radius is about 0.4 of its atom's shortest bond, so a change in that bond at the face changes the value by that alone.", "The cut breaks 27.7 La–O (2.53 to 2.78 Å) and 8.6 Ni–O (1.91 to 2.17 Å) bonds per nm², for the two new faces together.", "The slab's two sides differ, so its energy and stress are their means, and any pair of numbers is in the order of the terminations.", "In r²SCAN+U (U = 2.4 eV on Ni) the crystal is a metal. Here it's relaxed and cut without the U, since our slabs can't be started from the orbitals that it fills with one. The slab's d or f electrons may still have settled in other orbitals than the crystal's, which isn't checked directly.", "The slab's atoms weren't shaken in DFT, so any distortion that orders the orbitals at the face may have been missed. In our tests with a U on six faces whose ions have a choice of orbitals, shaking lowered two surface energies, by 12 and 23%.", "The slab is bare and stoichiometric. A learned potential (PET-OMat) chose its cut and starting positions, from which r²SCAN relaxed it, with its middle held. A reconstruction may have been missed, and no other thickness was tried.", "The remaining notes are on the crystal's structure and ground state.", "A measured crystal that otherwise matches it is reported with a distortion to a lower symmetry, which the calculated one lacks.", "A real form can lie above another if it is made at high pressure or temperature. DFT can also misrank two forms, as r²SCAN puts rutile above anatase, and hcp Co above bcc.", "Without a U, r²SCAN can turn an insulating oxide or halide with moments into a metal.", "r²SCAN can give a metal moments that are too large, or that the real one lacks, and can choose the wrong order."], "caution": "The crystal's structure or ground state is in some doubt; see the notes after the results.", "structure": {"cell": {"a": 3.83, "c": 27.941}, "sites": [["La", "4e", 0, 0, 0.3018], ["La", "4e", 0, 0, 0.433], ["Ni", "2a", 0, 0, 0], ["Ni", "4e", 0, 0, 0.1393], ["O", "4c", 0, 0.5, 0], ["O", "4e", 0, 0, 0.0681], ["O", "4e", 0, 0, 0.2163], ["O", "8g", 0, 0.5, 0.1389]], "relaxed_in": "r²SCAN", "starting_structure": "a calculated one from the Materials Project", "slab": {"atoms": 51, "thickness_A": 10.6, "surface_cell": {"a": 3.83, "b": 15.23, "gamma": 97.2}}}, "values": {"mean_surface_energy_J_per_m2": 1.38, "work_function_eV": [4.77, 3.62], "mean_tensile_surface_stress_averaged_over_directions_N_per_m": 1.0, "outer_atoms_move_out_from_slab_middle_A": [{"O": -0.17}, {"O": 0.19, "Ni": 0.03}], "moment_within_spheres_of_topmost_atoms_μB": [{"Ni": 1.45}, {"Ni": 1.42}], "their_moment_within_spheres_in_the_crystal_μB": [{"Ni": 1.28}, {"Ni": 1.25}]}, "ground_state": {"method": "r²SCAN", "program": "dft", "energy_above_hull_meV_per_atom": 10, "magnetic_order": "ferrimagnetic", "kind_of_order_is_decided_in_this_method": false}, "notes_on_the_results": {"notes": ["Another cut of this face gives 1.36 J/m², as the mean of its two sides.", "The remaining notes are on the crystal's structure and ground state.", "The crystal lies 10 meV per atom above another structure of this formula, a measured one (COD 1521522) in space group Cmce.", "The magnetic order is undecided, since most of the net moment is that of Ni spins, alone or in chains or layers, on which the other spins' couplings largely cancel, and no order was obtained that differs only in that these alternate.", "The Ni ions lie on a symmetry axis and, by a rough count from the net moment, may have their d level partly filled, and no run started from a Jahn–Teller distortion that alternates from ion to ion. So r²SCAN could have missed a gap that needs such a distortion, or an order of the orbitals or charges.", "In its magnetic order, a distortion shifts atoms by up to 0.02 Å, which is averaged out in the structure that is given."]}, "run_times": {"this_property": ["The learned potential PET-OMat, first guess at the structure, which DFT may not use (17 atoms): 10 s on 4 vCPUs (Intel Xeon).", "The learned potential PET-OMat, screening and relaxations of candidate slabs, 5 runs: from 63 s (at most 96 atoms, 1 face) to 5.8 min (at most 96 atoms, 10 faces) on 16 vCPUs, summing to 12 min.", "r²SCAN relaxation in a fixed cell, 6 runs (spin-polarised, cell with vacuum): from 2.3 min (17 atoms, 100 k-points, 5 steps) to 54 min (51 atoms, 30 k-points, 11 steps) on 16 vCPUs (AMD EPYC), summing to 3.3 h.", "r²SCAN single point, 8 runs (spin-polarised): from 63 s (17 atoms, 225 k-points, cell with vacuum) to 38 min (51 atoms, 60 k-points, cell with vacuum) on 16 vCPUs, summing to 2.2 h.", "r²SCAN single point (51 atoms, 60 k-points, spin-polarised, cell with vacuum): 75 min on 32 vCPUs (Intel Xeon).", "r²SCAN single point, with its SCF unconverged (51 atoms, 60 k-points, spin-polarised, cell with vacuum): 61 min on 16 vCPUs (AMD EPYC).", "Together these used 147 vCPU-hours.", "These runs were for 6 cuts of its faces together."]}}